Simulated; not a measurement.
{"formula": "Rb2KUF6", "space_group": "P2_1/c", "property": "magnetic ground state among collinear orders", "method": {"name": "r²SCAN+U (U = 1 eV on uranium)", "program": "dft", "known_error": "On oxides and halides of Ce and uranium we have tested it on only two measured magnets, which are too few to give its error."}, "notes": ["The moments are spins alone, and a site's is that within a sphere whose radius is about 0.4 of its atom's shortest bond.", "The values with spin–orbit coupling rest on a further run, with no atom moved and the spins started along c. All the others leave it out. A small change in an actinide's spin doesn't show that the coupling matters little.", "The moments on uranium are the spins alone, without the orbital moment, which opposes the spin and is usually as large or larger. The real moments on uranium, and their order, may be quite different, or they may vanish.", "In our tests on UO₂, CeO₂ and CeF₃, the gap in r²SCAN+U was about 1 to 3 eV too narrow (against the measured gaps in Chen and Kaltsoyannis, J. Phys. Chem. C 126, 11426, 2022; Lukens et al., Chemical Science, 2023; and Itoh et al., Journal of Luminescence, 2009).", "With spin–orbit coupling a gap in r²SCAN+U is usually too narrow, so it needn't be nearer the real one than the gap without."], "caution": "Some of these results are doubtful; see the notes after them.", "structure": {"cell": {"a": 6.609, "b": 6.832, "c": 11.34, "beta": 124.38}, "sites": [["Rb", "4e", 0.2263, 0.0528, 0.7454], ["K", "2a", 0, 0, 0], ["U", "2d", 0.5, 0, 0.5], ["F", "4e", 0.1681, 0.1896, 0.4499], ["F", "4e", 0.2463, 0.7264, 0.4328], ["F", "4e", 0.3769, 0.0513, 0.2656]], "relaxed_in": "r²SCAN+U (U = 1 eV on uranium)", "starting_structure": "a calculated one from the Alexandria database"}, "values": {"magnetic_order": "ferromagnetic", "kind_of_order_is_decided_in_this_method": false, "net_moment_μB_per_formula_unit": 3.0, "magnetisation_T": 0.17, "site_moments_μB": {"U": 2.48}, "with_spin_orbit": {"sizes_of_spin_moments_μB": {"U": 2.38}, "net_spin_moment_μB_per_formula_unit": 2.9}, "without_it_on_the_same_k_points": {"sizes_of_spin_moments_μB": {"U": 2.48}, "net_spin_moment_μB_per_formula_unit": 3.0}}, "ground_state": {"method": "r²SCAN+U", "program": "dft", "energy_above_hull_meV_per_atom": 37}, "notes_on_the_results": {"notes": ["The lowest orders that were compared lie within 1 meV per magnetic atom of each other, so in this method the crystal would order only below about 10 K, if at all, unless other pairs of spins couple more strongly.", "The magnetic order is undecided, since the lowest states are too close to rank with confidence. One of them has opposed spins and no net moment, and the values are for another.", "This is the lowest state found from nine collinear starts. The gap depends on the order: in r²SCAN+U and on the same k-points, another state, with opposed spins and no net moment, has a gap that is 0.06 eV wider.", "The electrons with a U may settle in several states, and this is the lowest that a search found in this cell."]}}